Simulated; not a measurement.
{"formula": "Co2Pt2O7", "space_group": "Fd-3m", "property": "lattice thermal conductivity", "of": {"temperature_K": 300}, "method": {"name": "the phonons' Boltzmann equation with three-phonon, four-phonon and isotope scattering but none by electrons or spins, and wave-like tunnelling between branches, on forces from r²SCAN+U", "program": "The DFT code, phono3py 4.13 and FourPhonon 1.3, with our own scripts for the force constants", "known_error": "In our test on six metals, against the lattice's part in published calculations that have the electrons' scattering, three came within 15% and three were about 2 to 4 times too high, and four carbides and nitrides that we checked for their high values were 4 to 9 times too high."}, "notes": ["The crystal is taken as perfectly ordered, and any mixing of its elements on one kind of site, as in a solid solution, would usually lower the conductivity, and greatly if their masses differ widely.", "The conductivity is a mean over directions, for the perfect lattice as it is at 0 K, whether or not that survives to this temperature.", "The force constants were fitted to the forces in 32 randomly displaced supercells, without the long-range forces of Born charges, which need a gap.", "The forces are those of the ferromagnetic state that was calculated, at 0 K. Heat that the spins carry is left out, and so is their scattering of phonons. That scattering would lower the lattice's part, above all where the spins are disordered.", "The strongest bonds set the cubic forces' share, which says little of a loosely held atom.", "The carriers' medians are weighted by the heat that each mode carries, and that of the free path needn't be the product of the other two. These medians follow whichever modes still carry the heat, so more scattering can raise them.", "Branches are counted from the lowest at each wavevector.", "The phonons' mesh has 343 wavevectors, and a listed mode's share of the heat is that of all its equivalent wavevectors together. The modes nearest Γ also stand for the longer waves that the mesh misses, so their shares, and those of the lowest frequencies, depend on the mesh.", "Tunnelling between branches is in the conductivity, and is left out of the shares of the heat and of the medians.", "An element's sites are numbered in the order in which the structure lists them.", "The heat capacity and the diffusivity too are the vibrations' alone.", "The supercells' electrons are smeared by 0.2 eV, which weakens any anomaly that comes from the Fermi surface.", "Wavevectors q are in the reciprocal axes of the conventional cell.", "The values leave out spin–orbit coupling.", "The remaining notes are on the crystal's structure and ground state.", "r²SCAN+U can choose the wrong magnetic order, or give one to a crystal that really has none."], "caution": "Some of these results are doubtful; see the notes after them.", "structure": {"origin_choice": 2, "cell": {"a": 9.71}, "sites": [["Co", "16c", 0, 0, 0], ["Pt", "16d", 0.5, 0.5, 0.5], ["O", "8a", 0.125, 0.125, 0.125], ["O", "48f", 0.4022, 0.125, 0.125]], "relaxed_in": "r²SCAN+U (U = 2.3 eV on Co)", "starting_structure": "a calculated one from the Alexandria database"}, "values": {"conductivity_W_per_m_K": 6.6, "isotopically_pure_conductivity_W_per_m_K": 6.6, "conductivity_in_100_nm_grains_W_per_m_K": 4.6, "frequency_below_which_heat_is_carried_in_100_nm_grains_cm-1": {"50%": 88, "90%": 271}, "percent_of_heat_by_the_lowest_three_branches_in_100_nm_grains": 64, "lattice_thermal_diffusivity_mm2_per_s": 2.2, "isochoric_heat_capacity_MJ_per_m3_K": 3.0, "heat_carriers": {"median_free_path_nm": 40, "median_speed_km_per_s": 3.2, "median_lifetime_ps": 9.9, "percent_of_heat_capacity_that_carries_half_the_heat": 0.76}, "frequency_below_which_heat_is_carried_cm-1": {"50%": 73, "90%": 193}, "percent_of_heat_by_frequency_cm-1": {"0 to 50": 30, "50 to 100": 43, "100 to 150": 15, "150 to 200": 3, "200 to 250": 2, "250 to 300": 2, "300 to 350": 1, "over 350": 4}, "percent_of_heat_by_branch": {"1": 18, "2": 32, "3": 25, "4": 3, "5": 5, "6": 1, "7 to 66": 16}, "modes_that_carry_the_most_heat": [{"branch": 2, "at": "q = (2/7, 2/7, 0)", "equivalent_wavevectors": 12, "frequency_cm-1": 49, "speed_km_per_s": 3.5, "lifetime_ps": 47, "percent_of_heat": 8.2}, {"branch": 2, "at": "q = (1/7, 1/7, 1/7)", "equivalent_wavevectors": 8, "frequency_cm-1": 29, "speed_km_per_s": 3.4, "lifetime_ps": 47, "percent_of_heat": 6.9}, {"branch": 1, "at": "q = (1/7, 1/7, 1/7)", "equivalent_wavevectors": 8, "frequency_cm-1": 29, "speed_km_per_s": 3.4, "lifetime_ps": 47, "percent_of_heat": 6.9}, {"branch": 3, "at": "q = (3/7, 1/7, 1/7)", "equivalent_wavevectors": 24, "frequency_cm-1": 91, "speed_km_per_s": 4.9, "lifetime_ps": 9.3, "percent_of_heat": 5.8}, {"branch": 3, "at": "q = (2/7, 0, 0)", "equivalent_wavevectors": 6, "frequency_cm-1": 59, "speed_km_per_s": 5.7, "lifetime_ps": 17, "percent_of_heat": 4.9}, {"branch": 2, "at": "q = (3/7, 3/7, 1/7)", "equivalent_wavevectors": 24, "frequency_cm-1": 74, "speed_km_per_s": 3.2, "lifetime_ps": 19, "percent_of_heat": 4.6}, {"branch": 3, "at": "q = (1/7, 1/7, 1/7)", "equivalent_wavevectors": 8, "frequency_cm-1": 47, "speed_km_per_s": 5.4, "lifetime_ps": 12, "percent_of_heat": 4.2}, {"branch": 3, "at": "q = (2/7, 2/7, 0)", "equivalent_wavevectors": 12, "frequency_cm-1": 77, "speed_km_per_s": 5.1, "lifetime_ps": 9.9, "percent_of_heat": 3.6}], "heat_capacity_weighted_anharmonic_linewidth_percent_of_frequency": 2.9, "cubic_forces_at_classical_thermal_displacements_percent_of_harmonic": 12, "four_phonon_percent_of_heat_carrying_phonons_scattering": 8, "tunnelling_percent_of_conductivity": 8}, "ground_state": {"method": "r²SCAN+U", "program": "dft", "energy_above_hull_meV_per_atom": 97, "magnetic_order": "ferromagnetic"}, "notes_on_the_results": {"notes": ["In r²SCAN+U the crystal has no gap, or one of under 0.1 eV. Heat that electrons carry, which is most of a good metal's, is left out, and so is their scattering of phonons. In our test, InAs, InSb and black phosphorus, whose calculated gaps are under 0.1 eV, came within 13% of their measured conductivities. Cu, TiC and θ-TaN came within 15% of the lattice's part in published calculations that have that scattering, but W was 4 times as high. Al was about 2 to 3.5 times as high as published even without it. TiN, HfN, TaC and NbC, which were checked for their high values, were 4 to 9 times as high as published lattice parts.", "The conductivity would be 8% higher without four-phonon scattering, and 1% higher in the relaxation-time approximation.", "Our own correction for the longest sound waves, which phono3py's mesh samples poorly, gives 14% of the conductivity.", "The grains' walls are taken to scatter every phonon. The conductivity in grains includes 0.51 W/(m K) of tunnelling, which was calculated again with the walls' scattering added to the modes' widths.", "Tunnelling isn't calculated again for the mean values without four-phonon scattering and with one isotope of each element, but is held at 0.51 W/(m K).", "By the fitted force constants, the lowest optical mode at Γ is 141 cm⁻¹, with 52% of its kinetic energy on Pt and 41% on Co; and the lowest mode of the waves that double the cell, at X, is 57 cm⁻¹, with 54% of its kinetic energy on Pt, 36% on O (35% on O2) and 11% on Co. A mode can be low because its atoms are heavy, so these shares needn't show which atom is held most loosely.", "A separate calculation of its harmonic spectrum, by frozen waves, found no imaginary mode at its own wavevectors.", "The remaining notes are on the crystal's structure and ground state.", "The Co ions lie on a symmetry axis and, by a rough count from the net moment, may have their d level partly filled, and no run started from a Jahn–Teller distortion that alternates from ion to ion. So r²SCAN+U could have missed a gap that needs such a distortion, or an order of the orbitals or charges.", "The crystal comes out as a metal with its U, which suits insulators: a U favours moments, and an order of charges or orbitals that would open a gap can be missed."]}, "run_times": {"this_property": ["Drawing of randomly displaced supercells: 1 s on 4 vCPUs (Intel Xeon).", "r²SCAN+U single point, 36 runs (spin-polarised): from 73 s (66 atoms, 24 k-points) to 8.5 min (110 atoms, 50 k-points) on 16 vCPUs (AMD EPYC), summing to 98 min.", "phono3py and FourPhonon, phonon Boltzmann transport with three-phonon scattering and randomly sampled four-phonon processes, after a fit of force constants to given forces (22 atoms, 343 three-phonon q-points): 74 s on 16 vCPUs (AMD EPYC).", "Together these used 26 vCPU-hours."]}}